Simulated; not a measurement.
{"formula": "ZrVBr6", "space_group": "P-31m", "property": "altermagnetism and spin splitting", "method": {"name": "r²SCAN+U+rVV10 (U = 1 eV on V)", "program": "dft", "known_error": "Its classing of a given order agreed with a second analysis for all 137 antiferromagnets in our tests, so it is as sure as the calculated order and structure."}, "notes": ["In the calculated order, spins are opposed in all of the V–V pairs at 6.39 Å and in none at 6.60 Å. The real crystal's pattern can be another.", "The remaining notes are on the crystal's structure and ground state.", "In our tests on five chlorides and bromides, the gap in r²SCAN with a U was up to 1.5 eV too narrow.", "r²SCAN+U+rVV10 can choose the wrong magnetic order, or give one to a crystal that really has none."], "values": {"is_altermagnet": false, "largest_spin_moment_within_a_sphere_μB": 2.47}, "structure": {"cell": {"a": 6.601, "c": 6.391}, "sites": [["Zr", "1a", 0, 0, 0], ["V", "1b", 0, 0, 0.5], ["Br", "6k", 0.317, 0, 0.251]], "relaxed_in": "r²SCAN+U+rVV10 (U = 1 eV on V)", "starting_structure": "a calculated one from the Open Quantum Materials Database"}, "ground_state": {"method": "r²SCAN+U+rVV10", "program": "dft", "energy_above_hull_meV_per_atom": 17, "magnetic_order": "antiferromagnetic"}, "notes_on_the_results": {"notes": ["It isn't an altermagnet, since a translation takes one spin's atoms to the other's, which makes the two spins' bands the same at every k-point. None of the orders that were searched is one."]}}